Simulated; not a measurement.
{"formula": "TiN", "space_group": "Fm-3m", "property": "relaxed structure and ground state", "method": {"name": "B3LYP", "program": "dft", "in_general": "The crystal is relaxed with density functional theory in a plane-wave PAW code, using B3LYP, a hybrid functional that was fitted to molecules, with a fifth of exact exchange, with spin. DFT starts from a learned potential's guess (PET-MAD or PET-OMat) where that lies near the starting structure, and from the starting structure too where the guess goes far. A few collinear magnetic orders are tried wherever a moment survives, and the relaxation keeps the starting symmetry unless such an order lowers it. All this is at 0 K, for perfectly ordered crystals, without zero-point energy, spin–orbit coupling, a Hubbard U or long-range dispersion forces. Here r²SCAN relaxes each crystal first and searches its magnetic orders. B3LYP then relaxes it again on a coarser k-mesh, and its energy is corrected to the usual mesh by the change that r²SCAN shows between the two. In HSE06, where we tested it, that leaves an error of about 2 meV per atom in an insulator, and up to 20 in a metal. Where both functionals give a crystal no moments and a gap of over 0.15 eV, and r²SCAN shows that the coarser mesh displaces its structure, that is corrected in the same way."}, "notes": ["B3LYP began from r²SCAN's result, and ran on a coarser k-mesh. Its energy is corrected to the usual mesh by the change that r²SCAN shows between the two, which in a metal leaves it uncertain by 5 to 20 meV per atom."], "values": {"volume_Å3_per_atom": 9.58, "density_g_per_cm3": 5.36, "band_gap_eV": 0.0, "magnetic_order": "none"}, "structure": {"cell": {"a": 4.248}, "sites": [["Ti", "4a", 0, 0, 0], ["N", "4b", 0.5, 0.5, 0.5]], "relaxed_in": "B3LYP", "starting_structure": "a measured one from the Crystallography Open Database", "before_relaxation": {"space_group": "Fm-3m", "cell": {"a": 4.238}, "sites": [["Ti", "4a", 0, 0, 0], ["N", "4b", 0.5, 0.5, 0.5]]}}, "measured": ["Measured at an unlisted temperature: a = 4.238 Å (Acta Chemica Scandinavica, 1954; COD 1100036). The relaxed volume is 0.7% larger."], "notes_on_the_results": {"notes": ["Relaxed TiN: space group Fm-3m, 2 atoms in the primitive cell, 9.58 Å³ per atom, 5.36 g/cm³", "Neighbours: Ti has 6 N at 2.12 Å and 12 Ti at 3.00 Å [TiN₆ octahedron]. N has 6 Ti at 2.12 Å.", "Formation energy: −1.759 eV per atom, from hcp Ti (space group P6_3/mmc) and N₂ molecules.", "Magnetism: no moments. No lower state with moments came from a search in r²SCAN, or from a start with high spins in B3LYP.", "r²SCAN had relaxed the crystal to 9.48 Å³ per atom.", "Band gap (B3LYP): none, so it is a metal."]}, "run_times": {"this_calculation": ["r²SCAN single point, 8 runs (2 atoms): from 1 s (14×14×14 k-mesh, light settings) to 4 s (22×22×22 k-mesh) on 4 vCPUs (Intel Xeon), summing to 20 s.", "r²SCAN relaxation, 2 runs (2 atoms): 4 s (17×17×17 k-mesh, 4 steps) and 5 s (22×22×22 k-mesh, 3 steps) on 4 vCPUs.", "r²SCAN+U single point, 10 runs: from 2 s (2 atoms, 14×14×14 k-mesh, light settings) to 61 s (4 atoms, 1,323 k-points, spin-polarised) on 4 vCPUs (Intel Xeon), summing to 3.0 min.", "r²SCAN+U search for the lowest filling of the orbitals (2 atoms, 5×5×5 k-mesh, spin-polarised, light settings): 10 s on 4 vCPUs (Intel Xeon).", "B3LYP single point, 8 runs: from 34 s (2 atoms, 14×14×14 k-mesh) to 14 min (4 atoms, 1,372 k-points, spin-polarised) on 16 vCPUs, summing to 36 min.", "PBEsol+U single point, 7 runs (spin-polarised): from 2 s (2 atoms, 5×5×5 k-mesh) to 5 s (4 atoms, 64 k-points) on 4 vCPUs (Intel Xeon), summing to 22 s.", "PBEsol+U search for the lowest filling of the orbitals, 2 runs (spin-polarised, light settings): 12 s (2 atoms, 5×5×5 k-mesh) and 20 s (4 atoms, 64 k-points) on 4 vCPUs (Intel Xeon).", "B3LYP relaxation, 3 runs (2 atoms, 14×14×14 k-mesh, 4 steps): from 1.8 min to 5.4 min (spin-polarised) on 16 vCPUs (AMD EPYC), summing to 11 min.", "Together these used 13 vCPU-hours."]}}